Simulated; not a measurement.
{"material": "amorphous Ge₁₇S₅₁Te₃₂", "family": "selector and phase-change alloys", "design": {"base": "S", "second": "Te", "second_percent": 32, "third": "Ge", "third_percent": 17, "fourth": null, "fourth_percent": 0}, "nominal_atomic_percent": {"Ge": 17.0, "S": 51.0, "Te": 32.0}, "method": "One cell of this glass, which learned potentials quenched from the melt and DFT then relaxed. One cell's values scatter about the glass's. The melts were cooled under a load, which was chosen to bring six trial glasses near their measured densities. So fast a quench leaves more disorder than a real glass has, and the composition may really crystallise or unmix. VASP then calculated the cells in r²SCAN+rVV10 at one k-point, without spin. A cell counts as relaxed if no force is over 0.15 eV/Å. A learned potential proposes how the ions follow a strain or a field, and directions in which it slides are pinned. That can leave one cell's modulus a fifth too high. The moduli are Voigt's averages, an upper bound. Neighbours are counted within 0.4 Å of the sum of their covalent radii but not across four-membered rings, and their means are over the atoms. The mean bond length averages each kind of bond's median. The formation energy is from the elements' crystals and molecules, whose runs had their own cutoff and k-meshes, with no correction. The electrons' responses are plain r²SCAN's. The spectrum is of independent electrons on a finer mesh, with the empty bands raised by HSE06's shift. Tauc's line is fitted where α is 100,000 to 400,000 per cm. The index is at 1550 nm, from that spectrum alone. The index leaves out the defects' absorption, below the Tauc gap or under 0.25 eV in r²SCAN. A nearly gapless cell's index can be a fifth from the others'.", "check_against_measurements": {"summary": "Against measurements on chalcogenide films and glasses, this method's mean error, and its root-mean-square error in a change, were: density 3% low and 4% (32 cases, and 1 with no value); Young's modulus 14% low and 20% (32 cases); index 7% high and 11% (18 cases); dielectric constant κ 4% high and 24% (8 cases, and 2 with no value); Tauc gap 22% low and 29% (27 cases). Over amorphous materials of all sorts, they were 1% high and 2% for 50 bond lengths, and 1% high and 13% for 53 coordination numbers. Between like materials the Tauc gap did no better than predicting no change. There were too few cases to judge dielectric constant κ. No formation energy or thermal conductivity was compared.", "properties": {"density": {"bar": "met", "least_change_taken_as_resolved": "10%"}, "Young's modulus": {"bar": "missed, with an error in a change of 20%, against a bar of 13% and 44% for predicting no change", "least_change_taken_as_resolved": "22%"}, "refractive index": {"bar": "missed, with an error in a change of 11%, against a bar of 3.5% and 22% for predicting no change", "least_change_taken_as_resolved": "13%"}, "mean bond length": {"bar": "missed, with an error in a change of 2.7% among films, against a bar of 2% and 22% for predicting no change", "least_change_taken_as_resolved": "4%"}, "mean coordination number": {"bar": "missed, with an error in a change of 13% (15% among films), against a bar of 10% and 69% for predicting no change", "least_change_taken_as_resolved": "17%"}}, "failed": {"Tauc gap, between like materials": "an error in a change of 29%, against a bar of 9% and 24% for predicting no change"}}, "atoms_in_the_cell": {"Ge": 17, "S": 51, "Te": 32}, "density_g_per_cm3": 3.805, "youngs_modulus_gpa": 15.916, "mean_coordination": 2.38, "mean_bond_length_angstrom": 2.375, "formation_energy_ev_per_atom": -0.089, "bulk_modulus_gpa": 14.199, "shear_modulus_gpa": 6.06, "failures": [], "structure_from_the_learned_potential": {"cubic_cell_side_angstrom": 14.394, "positions_angstrom": {"Ge": [[4.698, 1.613, 2.538], [9.987, 6.219, 3.795], [14.146, 9.129, 5.114], [8.688, 10.473, 6.401], [8.461, 5.645, 0.02], [6.799, 1.429, 5.234], [10.994, 7.781, 6.004], [1.984, 6.786, 3.581], [5.567, 3.669, 7.608], [5.717, 8.25, 12.067], [10.702, 3.521, 1.67], [5.727, 10.732, 6.687], [4.914, 13.1, 4.319], [12.084, 11.88, 5.846], [2.774, 3.915, 9.75], [2.937, 8.567, 6.38], [2.583, 5.137, 6.523]], "S": [[2.239, 6.004, 10.464], [3.93, 9.519, 11.655], [5.023, 6.293, 12.868], [10.502, 8.388, 3.932], [1.848, 2.386, 11.042], [12.668, 14.001, 5.505], [9.642, 11.144, 1.848], [7.032, 13.76, 4.429], [4.555, 9.165, 7.765], [8.882, 2.106, 5.787], [4.768, 5.197, 6.216], [6.993, 9.962, 5.002], [8.634, 2.717, 7.72], [9.675, 8.796, 7.48], [1.463, 10.196, 6.071], [4.841, 11.498, 2.802], [3.09, 3.098, 1.899], [1.877, 5.677, 12.442], [2.704, 6.265, 1.51], [11.487, 5.505, 2.324], [7.405, 11.355, 8.016], [3.742, 7.865, 4.424], [5.443, 1.518, 7.002], [1.869, 6.985, 7.531], [12.601, 11.11, 7.829], [4.145, 4.933, 2.003], [5.428, 0.592, 0.763], [2.889, 10.209, 0.258], [7.823, 5.884, 3.386], [12.497, 13.622, 1.471], [10.475, 5.595, 5.871], [10.949, 2.015, 3.306], [0.157, 7.982, 3.225], [6.87, 8.254, 10.125], [8.769, 8.268, 10.87], [6.258, 2.803, 3.574], [13.005, 10.758, 4.16], [3.469, 0.365, 3.934], [1.463, 4.877, 4.633], [4.254, 12.366, 6.32], [4.992, 3.73, 9.758], [5.647, 12.67, 10.617], [7.642, 4.494, 7.659], [13.126, 7.875, 6.648], [0.901, 13.788, 12.617], [7.614, 6.994, 1.679], [8.616, 3.579, 0.931], [11.754, 2.732, 14.284], [7.079, 9.031, 13.671], [1.923, 3.394, 7.736], [9.891, 12.072, 5.422]], "Te": [[4.303, 11.493, 13.031], [13.137, 4.522, 8.585], [13.659, 11.294, 0.391], [4.001, 0.061, 10.168], [2.848, 2.861, 13.27], [6.991, 5.003, 12.36], [3.127, 0.116, 14.089], [2.463, 11.621, 2.085], [0.005, 0.482, 2.054], [8.073, 12.276, 0.361], [8.634, 10.337, 12.346], [12.001, 9.128, 10.759], [12.785, 0.632, 11.63], [13.242, 2.504, 3.716], [11.292, 9.806, 0.694], [10.637, 4.447, 11.796], [14.204, 8.515, 14.225], [11.984, 11.983, 11.435], [9.862, 14.328, 14.189], [8.052, 1.169, 12.454], [0.182, 8.871, 11.526], [0.575, 14.027, 6.209], [14.251, 2.987, 14.268], [10.8, 5.703, 9.319], [10.651, 6.676, 13.474], [13.852, 5.197, 12.476], [10.604, 1.561, 10.162], [1.771, 12.849, 10.594], [12.191, 2.029, 7.77], [14.265, 0.317, 8.953], [7.724, 13.956, 10.232], [10.814, 12.34, 8.99]]}}, "structure_relaxed_by_dft": {"cubic_cell_side_angstrom": 14.477, "positions_angstrom": {"Ge": [[4.397, 1.773, 2.523], [10.294, 6.363, 3.882], [14.368, 9.3, 5.305], [8.83, 10.672, 6.27], [8.335, 5.467, 0.344], [6.623, 1.884, 5.126], [11.211, 7.996, 6.086], [2.123, 6.802, 3.767], [5.827, 3.619, 8.047], [5.656, 7.993, 12.309], [10.867, 3.578, 1.889], [5.883, 10.898, 6.558], [5.105, 13.368, 4.227], [12.175, 12.066, 5.749], [2.86, 3.91, 9.925], [3.129, 8.683, 6.409], [2.971, 5.234, 6.729]], "S": [[2.339, 6.016, 10.633], [3.846, 9.265, 11.864], [4.916, 6.305, 13.565], [10.904, 8.521, 3.943], [1.699, 2.414, 11.047], [12.782, 14.181, 5.396], [9.766, 10.808, 1.606], [7.106, 14.338, 4.303], [4.8, 9.32, 7.71], [8.584, 2.936, 5.426], [5.2, 5.378, 6.815], [7.14, 10.184, 4.851], [8.888, 2.55, 7.415], [9.701, 8.969, 7.403], [1.642, 10.322, 6.229], [5.198, 11.907, 2.583], [2.601, 3.002, 1.871], [1.805, 5.795, 12.596], [2.241, 6.241, 1.578], [11.706, 5.589, 2.339], [7.541, 11.563, 7.895], [3.917, 7.95, 4.442], [5.528, 1.634, 7.064], [2.063, 7.095, 7.558], [12.437, 11.358, 7.805], [3.649, 4.806, 1.534], [5.32, 0.886, 0.72], [3.016, 9.76, 1.004], [8.085, 6.078, 3.653], [11.953, 13.471, 2.005], [10.791, 5.787, 5.981], [11.356, 2.205, 3.589], [0.222, 7.935, 3.561], [6.459, 7.512, 10.256], [8.416, 8.078, 10.5], [5.657, 3.23, 3.636], [13.292, 10.89, 4.202], [3.399, 0.325, 3.91], [2.063, 4.798, 4.747], [4.381, 12.491, 6.143], [5.04, 3.471, 10.125], [5.559, 12.66, 10.935], [7.998, 4.097, 8.42], [13.274, 8.236, 6.931], [0.85, 13.665, 12.559], [7.749, 7.055, 1.893], [8.69, 3.524, 1.441], [11.604, 2.774, 14.418], [7.229, 8.926, 13.586], [2.126, 3.512, 7.847], [10.016, 12.147, 5.112]], "Te": [[3.908, 10.979, 13.509], [13.493, 4.71, 8.864], [13.491, 11.466, 14.106], [3.841, 14.051, 9.836], [2.662, 2.761, 13.25], [6.514, 4.554, 13.215], [3.239, 0.111, 14.066], [2.766, 11.754, 2.234], [14.032, 0.05, 1.685], [8.431, 12.166, 0.126], [8.347, 10.165, 11.807], [11.667, 9.446, 10.777], [13.124, 0.536, 11.882], [13.71, 2.393, 3.353], [11.497, 9.63, 0.409], [10.73, 4.456, 11.914], [0.226, 9.084, 13.354], [11.74, 12.24, 11.372], [10.205, 14.358, 0.154], [8.365, 1.089, 12.549], [14.341, 8.991, 10.619], [0.575, 14.131, 6.147], [14.086, 2.941, 14.084], [11.068, 5.783, 9.491], [10.273, 6.648, 13.576], [13.837, 5.379, 12.643], [10.523, 1.348, 10.555], [1.714, 12.575, 10.548], [12.543, 2.297, 7.861], [14.405, 0.442, 8.779], [7.631, 13.796, 10.476], [10.866, 13.032, 8.773]]}}, "run_times": ["melt and quench on a learned NEP in LAMMPS, and an anneal on PET-MAD-S 1.6, 6 runs (100 atoms): 784 to 829 s each on 4 vCPUs (Intel Xeon).", "r²SCAN+rVV10 relaxation in VASP, 6 runs (100 atoms): 1,219 to 3,280 s each on 16 vCPUs (AMD EPYC, Intel Xeon).", "r²SCAN response to a field in VASP, with no result, 2 runs: 64 to 127 s each on 16 vCPUs (AMD EPYC, Intel Xeon).", "r²SCAN+rVV10 elastic constants in VASP, 6 runs (100 atoms): 821 to 1,952 s each on 16 vCPUs (AMD EPYC, Intel Xeon).", "HSE06 levels in VASP, 4 runs (100 atoms): 162 to 355 s each on 16 vCPUs (AMD EPYC, Intel Xeon).", "r²SCAN optical spectrum in VASP, 4 runs (100 atoms): 412 to 1,522 s each on 16 vCPUs (AMD EPYC, Intel Xeon).", "r²SCAN response to a field in VASP, 2 runs (100 atoms): 2,743 to 5,727 s each on 16 vCPUs (AMD EPYC).", "r²SCAN+rVV10 force constants in VASP, 2 runs (100 atoms): 548 to 1,226 s each on 16 vCPUs (AMD EPYC, Intel Xeon)."]}